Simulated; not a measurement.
{"formula": "MnRh4Al5", "space_group": "P4/mmm", "property": "optical response and colour of a metal", "method": {"name": "r²SCAN", "program": "dft", "known_error": "In our tests on 21 metals, its reflectance near 633 nm missed the measured one by 4 percentage points in the median, but by 19 to 28 in copper, TiN and AuAl₂, and in an earlier test by 38 in VN."}, "notes": ["The spectrum is that of independent particles, without local fields or spin–orbit coupling. The free electrons' damping isn't calculated, but taken as 0.1 eV. The transitions between bands are smeared by 0.1 eV, and their lifetimes, which would smooth peaks and dips, are left out.", "A reflectance is a flat surface's at normal incidence, and the colour is that of its mirror reflection in daylight. They and ε are means over polarisations. The film is free-standing and has that mean ε, and the sunlight is AM1.5G. The sphere is far smaller than the wavelength, and a value for a range is a mean over photon energy.", "These are the figures of the magnetic order that is given, and can change much with that order. The plasma energy and colour can be far off if the moments are false.", "The lowest plasmon is taken as the first energy at which ε₁ rises through zero with an ε₂ under 2, or under 5 if that zero is sharp. The strongest peak of energy loss can lie far higher. Over 8 eV ε₁ often grazes zero, so the plasmon can be many eV wide, and another zero could have counted. Its energy hasn't been tested against measurement.", "The remaining notes are on the crystal's structure and ground state.", "r²SCAN can give a metal moments that are too large, or that the real one lacks, and can choose the wrong order."], "caution": "The crystal's structure or ground state is in some doubt; see the notes after the results.", "structure": {"cell": {"a": 2.948, "c": 15.338}, "sites": [["Mn", "1a", 0, 0, 0], ["Rh", "2g", 0, 0, 0.2055], ["Rh", "2g", 0, 0, 0.4022], ["Al", "1d", 0.5, 0.5, 0.5], ["Al", "2h", 0.5, 0.5, 0.1056], ["Al", "2h", 0.5, 0.5, 0.3027]], "relaxed_in": "r²SCAN", "starting_structure": "a calculated one from the Alexandria database"}, "values": {"unscreened_plasma_energy_of_free_electrons_eV": 4.01, "least_unscreened_plasma_energy_over_polarisations_eV": 3.79, "polarisation_of_plasmon_and_onset": "none, as they are those of the mean ε", "lowest_plasmon_eV": 19.73, "interband_onset_eV": null, "reflectance_percent": {"450 nm": 44, "550 nm": 46, "633 nm": 51, "650 nm": 51}, "permittivity_at_633_nm": {"ε1": -1.1, "ε2": 15}, "interband_ε2": {"0.5 eV": 44, "0.75 eV": 43, "1 eV": 31, "1.25 eV": 25, "1.5 eV": 21, "2 eV": 15, "3 eV": 12, "5 eV": 5.6}, "plasmonic_quality_−ε1/ε2_at_633_nm": 0.07, "colour_CIELAB": {"L*": 74, "a*": 3, "b*": 3, "C*": 4}, "sunlight_absorbed_by_an_opaque_piece_percent": 45, "daylight_through_a_10_nm_film_percent": 33, "width_of_hyperbolic_range_eV": 0.0, "absorption_of_a_small_sphere_in_water_um2_per_um3": {"400 to 700 nm": 18, "700 to 1350 nm": 6.1}, "mean_interband_ε2_from_800_to_2500_nm": 33}, "ground_state": {"method": "r²SCAN", "program": "dft", "energy_above_hull_meV_per_atom": 14, "magnetic_order": "ferromagnetic", "kind_of_order_is_decided_in_this_method": false}, "notes_on_the_results": {"notes": ["The free electrons' plasma energy is 4.01 eV (4.1 across c and 3.8 along c). The mean ε₁ first rises through zero at 2.20 eV, but with an ε₂ of 13 that is too damped to count as a plasmon. The lowest zero that is sharp, or has little loss, is the plasmon at 19.73 eV.", "Up to 8 eV, the mean ε₂ of the transitions between bands has a local peak of 8.5 at 6.6 eV. It is already over 1 at 0.3 eV, the lowest energy that is looked at, so no onset is given. A clear window, in which it stays under 1 just above the plasmon, is looked for only where the plasmon lies under 5 eV.", "At 633 nm, by axis, ε is 0.21 + 15i across c and −3.6 + 15i along c. Depending on the polarisation, it reflects 49% across c and 54% along c, a contrast of 5 points.", "Between 0.5 and 5 eV, a small sphere of it in water absorbs with its most prominent peak at 4.64 eV, where its cross-section for each volume is 54 μm² per μm³ and ε is 0.53 + 6.3i for the polarisation that absorbs most. The sphere's plasmon needs ε₁ near −3.5 and a small ε₂.", "From 1.82 eV to 2.65 eV, ε₁ is negative for one polarisation and positive for another, and that is the widest of several such stretches. But to count as hyperbolic it has to be larger in size than ε₂ in both, and no such range is 0.05 eV wide. Within that stretch it comes nearest at 2.31 eV, where ε is 2.0 + 13i across c and −2.0 + 13i along c.", "The remaining notes are on the crystal's structure and ground state.", "The magnetic order is undecided, since the lowest states are too close to rank with confidence."]}, "run_times": {"this_property": ["r²SCAN single point with independent-particle optics (10 atoms, 1,024 k-points, 512-point k-mesh for the optics, 120 bands, k·p interpolation between the k-points, spin-polarised): 71 s on 16 vCPUs (AMD EPYC)."]}}